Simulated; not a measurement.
{"formula": "BaWO4", "space_group": "P2_1/c", "property": "orbital make-up of the electronic states", "method": {"name": "r²SCAN, with Löwdin's projections of the states", "program": "our DFT code", "known_error": "In our tests on 61 crystals, our DFT code and VASP agreed within 0.05 eV on a centre and 1 point on a share nine times in ten, but another choice of orbitals often changes a share by 10 to 60% of itself, and typically moves a centre by 0.1 eV, or by 0.3 for an early metal's d and 0.7 for a metal's p."}, "notes": ["Our DFT code projects the states on free atoms' orbitals, made orthogonal by Löwdin's method, and our own script averages over energy, so counts and shares are approximate.", "A shell's centre is the mean energy of the middle 80% of its filled states, over all its element's atoms, and its marks are the means around their 10% and 90% points. Its count includes its share of the bonds, so a formally empty shell has one too.", "What a shell has below the lowest energy that is counted, as in the 2s bands of N, O and F, is left out, so its count can be short.", "Energies are from the valence-band top, and states are counted down to −12 eV, or −17 for Ba 5p. A shell may have gaps between its marks, so its centre is a mean and needn't be a level. Weight in a distant band can pull a mark far out, and the centre too.", "The shares of the highest filled and the lowest empty state are means over any states that are degenerate with them. Those within 0.3 eV can differ, since a flatter band nearby can outweigh that state.", "The rest of the states lies in shells that aren't named, such as most elements' outer s, or in no orbital, as between the atoms. Most metals' empty p shells aren't projected on, so their neighbours' counts and shares take in part of that weight.", "The empty d shell of Ba is projected on for the shares, and not for the counts.", "The d shell of Ba is wide enough to take in part of the neighbours' states, so its weight in the filled states can be too high.", "These states are calculated without spin–orbit coupling, which would split Ba 5p and W 5d.", "The remaining notes are on the crystal's structure and ground state.", "A crystal with this formula and space group has been made, but this one began from another, predicted structure, and needn't have the same arrangement of atoms.", "A real form can lie above another if it is made at high pressure or temperature. DFT can also misrank two forms, as r²SCAN puts rutile above anatase, and hcp Co above bcc.", "In a wide-gap oxide of Ti, V, Nb, Ta, Mo or W, the gap in r²SCAN is typically 0 to 15% below the measured edge of absorption, by our tests."], "caution": "The crystal's structure or ground state is in some doubt; see the notes after the results.", "structure": {"cell": {"a": 7.513, "b": 7.167, "c": 14.76, "beta": 116.26}, "sites": [["Ba", "4e", 0.0003, 0.154, 0.3426], ["Ba", "4e", 0.4969, 0.063, 0.8538], ["W", "4e", 0.0111, 0.6564, 0.4186], ["W", "4e", 0.4271, 0.0544, 0.5839], ["O", "4e", 0.1236, 0.5736, 0.5746], ["O", "4e", 0.1436, 0.2487, 0.2056], ["O", "4e", 0.178, 0.5233, 0.3876], ["O", "4e", 0.2237, 0.2264, 0.5467], ["O", "4e", 0.1606, 0.6357, 0.974], ["O", "4e", 0.38, 0.5857, 0.1719], ["O", "4e", 0.4224, 0.1352, 0.4465], ["O", "4e", 0.3737, 0.6882, 0.8299]], "relaxed_in": "r²SCAN", "starting_structure": "a calculated one from the Alexandria database"}, "values": {"filled_shells": {"Ba 5p": {"electrons_per_atom": 5.9, "centre_eV": -10.09, "lower_mark_eV": -10.3, "upper_mark_eV": -8.8}, "W 5d": {"electrons_per_atom": 3.1, "centre_eV": -3.76, "lower_mark_eV": -4.9, "upper_mark_eV": -2.4}, "O 2p": {"electrons_per_atom": 4.9, "centre_eV": -2.02, "lower_mark_eV": -4.4, "upper_mark_eV": -0.3}}, "shares_within_0.3_eV_of_the_valence_band_top_percent": {"O 2p": 95, "Ba 5d": 2, "W 5d": 1, "the rest": 2}, "shares_within_0.3_eV_of_the_conduction_band_bottom_percent": {"W 5d": 65, "O 2p": 27, "Ba 5d": 4, "the rest": 4}, "shares_of_the_highest_filled_state_percent": {"O 2p": 97, "the rest": 2}, "shares_of_the_lowest_empty_state_percent": {"W 5d": 65, "O 2p": 27, "Ba 5d": 3, "the rest": 5}}, "ground_state": {"method": "r²SCAN", "program": "our DFT code", "energy_above_hull_meV_per_atom": 35, "magnetic_order": "none"}, "notes_on_the_results": {"notes": ["The highest energy at which Ba 5p holds most of the states is −9.77 eV, and the next band begins 4.65 eV above that.", "The remaining notes are on the crystal's structure and ground state.", "The crystal's relaxation moved far from the starting structure.", "The crystal lies 35 meV per atom above another structure of this formula, one from the Materials Project in space group I4_1/a."]}, "run_times": {"this_property": ["Our DFT code, r²SCAN single point with density of states, 2 runs (48 atoms, 48 k-points, 320-point k-mesh for the density of states): 5.7 to 6.8 min each on 16 vCPUs (Intel Xeon).", "Of these, the runs added for the analysis of the shells (methods run: r²SCAN) used 91 vCPU-minutes.", "Of these, the runs added for the analysis of the band edges (methods run: r²SCAN) used 1.8 vCPU-hours.", "A calculation may also rest on runs that weren't added for it."]}}